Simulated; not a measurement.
{"formula": "C8H11Br3Ti", "space_group": "P-1", "property": "band gap", "method": {"name": "HSE06, without phonons or spin–orbit coupling, but for the values that name the coupling", "program": "dft", "known_error": ""}, "notes": ["Coordinates of k are in the reciprocal axes of the conventional cell."], "values": {"band_gap_eV": 3.3, "gap_type": "direct", "valence_top_at": "zone-boundary point k = (0, 0.5, −0.5)", "conduction_bottom_at": "zone-boundary point k = (0, 0.5, −0.5)", "least_direct_gap_eV": 3.3, "band_gap_with_spin_orbit_eV": 3.3}, "structure": {"cell": {"a": 6.742, "b": 8.427, "c": 10.985, "alpha": 93.53, "beta": 95, "gamma": 113.28}, "sites": [["Ti", "2i", 0.0486, 0.1962, 0.2169], ["C", "2i", 0.1894, 0.5219, 0.7393], ["C", "2i", 0.2341, 0.7073, 0.7739], ["C", "2i", 0.2492, 0.7867, 0.8939], ["C", "2i", 0.2727, 0.8384, 0.6919], ["C", "2i", 0.2913, 0.8157, 0.5587], ["C", "2i", 0.2941, 0.9642, 0.8863], ["C", "2i", 0.3112, 0.9977, 0.7618], ["C", "2i", 0.3735, 0.1707, 0.715], ["H", "2i", 0.0647, 0.4648, 0.6604], ["H", "2i", 0.138, 0.445, 0.8159], ["H", "2i", 0.2043, 0.6806, 0.5203], ["H", "2i", 0.2252, 0.7207, 0.976], ["H", "2i", 0.2303, 0.8959, 0.5056], ["H", "2i", 0.2735, 0.1665, 0.6302], ["H", "2i", 0.3086, 0.0587, 0.9615], ["H", "2i", 0.3375, 0.5119, 0.7135], ["H", "2i", 0.3608, 0.2643, 0.7835], ["H", "2i", 0.4629, 0.8534, 0.5467], ["H", "2i", 0.4573, 0.7812, 0.3045], ["Br", "2i", 0.1455, 0.9518, 0.2061], ["Br", "2i", 0.2416, 0.3513, 0.4104], ["Br", "2i", 0.2592, 0.3781, 0.0749]], "relaxed_in": "r²SCAN+rVV10", "starting_structure": "a measured one from the Crystallography Open Database"}, "ground_state": {"method": "r²SCAN+rVV10", "program": "dft", "energy_above_hull_meV_per_atom": 53, "band_gap_eV": 2.39, "magnetic_order": "none"}, "notes_on_the_results": {"notes": ["The conduction bands are as low at the zone-boundary point k = (−0.5, 0.5, 0.5), to within 0.01 eV.", "Spin–orbit coupling doesn't change the gap in r²SCAN on this structure, and so is taken not to change HSE06's."]}, "run_times": {"this_property": ["HSE06 single point with band energies (46 atoms, 24 k-points, bands at 4 k-points): 33 s on 32 vCPUs (AMD EPYC).", "r²SCAN single point, 2 runs (46 atoms): 7 s (24 k-points) and 13 s (80 k-points) on 16 vCPUs (AMD EPYC).", "r²SCAN single point with band energies, 2 runs (46 atoms, 24 k-points): 12 s (bands at 31 k-points) and 22 s (bands at 77 k-points) on 16 vCPUs (AMD EPYC).", "r²SCAN+SOC single point with band energies (46 atoms, 24 k-points, with a search for the band edges over many further k-points): 24 s on 16 vCPUs (AMD EPYC).", "Together these used 38 vCPU-minutes.", "Of these, the runs added for a study of the band edges with spin–orbit coupling (methods run: r²SCAN, r²SCAN+SOC) used 21 vCPU-minutes.", "A calculation may also rest on runs that weren't added for it."]}}